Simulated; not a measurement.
{"reaction": "GaCl2(OtBu) → GaCl2 + OtBu", "what": "Loss of OtBu from (tert-butoxo)dichlorogallium as a radical, in the gas", "ligands": {"OtBu": "tert-butoxo"}, "about": "Each species is calculated as one uncharged molecule in vacuum, in its lowest form found, whatever its form in a real solid, liquid or vapour. Molecules are chosen to fill series, and some have never been made.", "series": ["Loss of OtBu from MCl2(OtBu) as a radical, in the gas", "Loss of X from GaCl2X as a radical, in the gas", "Loss of OtBu from Ga(OtBu)Z2 as a radical, in the gas"], "method": {"program": "The DFT code, in Gaussian basis sets, with all electrons and scalar relativity (X2C).", "structures": "Shapes, conformers and spins were searched with the learned potential OrbMol-v2. The lowest few of each spin were then relaxed in PBE0-D3(BJ), which also gave the harmonic vibrations. That used x2c-TZVPPall on C and H, and the energies' basis on other atoms.", "energies": "Single points on those structures, each with a search for lower electronic states, in x2c-TZVPPall (quadruple zeta from K on) with added diffuse functions, and with no counterpoise correction. Open shells are unrestricted, and so is a singlet where that lowers it. Each species has the spin that is lowest in ωB97M-V, which is the main method. ωB97M(2) is a double hybrid.", "CCSD(T)": "On restricted Hartree–Fock orbitals, in x2c-TZVPPall, plus MP2's change on going to x2c-QZVPPall with added diffuse functions. Hf to Hg instead have cc-pwCVTZ-PP and cc-pwCVQZ-PP, with core potentials. The valence is correlated, with any shells just under it, and the rest is frozen. It isn't extrapolated to a complete basis.", "thermal_terms": "An ideal gas at 1 bar, of rigid rotors with PBE0-D3(BJ)'s unscaled harmonic vibrations. The entropy of modes under about 100 cm⁻¹ is damped by Grimme's formula. Only one conformer counts, so entropies and free energies of floppy molecules are rough. All the methods share these terms, and the spin–orbit shift.", "charges_and_bond_orders": "Intrinsic charges and spin populations come from the DFT code's own form of intrinsic atomic orbitals, and bond orders are Wiberg–Mayer indices in similar orbitals.", "spin_orbit_coupling": "Only degenerate radicals' first-order lowering is counted, from their PBE0 orbitals, or for a free atom from the DFT code's built-in PBE atom."}, "check_against_measurements": "This reaction counts as unchecked, as the check had too few cases like it. On 36 measured main-group bond enthalpies (nearly all to H, halogens or alkyls, and none of them to Ga or In), ωB97M-V is off by a mean of 10 kJ/mol (3.1%), and passes the marks that were set beforehand.", "check_of_the_search": "Of 139 random reactions that were searched again, with 2.5 times the effort and other random starts, 0 of 263 species and 2 of 32 saddles came out over 4 kJ/mol lower. The largest fall in a barrier was 41 kJ/mol (13%). The reaction enthalpies moved by a mean of 0.1 kJ/mol (0.04%). That leaves out 1 whose repeat hadn't ended.", "products_less_reactants": {"enthalpy_at_298_K_kJ_per_mol": {"ωB97M-V": 360.9, "PBE0-D3(BJ)": 345.4, "r²SCAN-D4": 342.5, "ωB97M(2)": 374.9, "CCSD(T)": 381.0}, "agreement": "The 5 values agree on its sign. They span 38 kJ/mol, or 11% of ωB97M-V's.", "its_parts_kJ_per_mol": {"ωB97M-V electronic energy": 371.2, "spin–orbit shift": -0.8, "PBE0-D3(BJ) zero-point energy": -10.8, "heating to 298 K": 1.3}, "PBE0-D3(BJ)_entropy_at_298_K_J_per_mol_K": 186, "ωB97M-V_Gibbs_energy_at_1_bar_kJ_per_mol": {"298 K": 305, "500 K": 265, "700 K": 226}, "D3(BJ)_dispersion's_part_of_PBE0's_value_kJ_per_mol": 12.6}, "the_broken_bond_in_PBE0-D3(BJ)": {"ligand": "OtBu", "distances_Å": {"Ga–O": 1.748}, "bond_order": 0.9, "relaxed_force_constant_N_per_m": 405, "ligand's_intrinsic_charge_e": -0.36, "ligand's_Bader_charge_e": -0.58, "electronic_energy_to_part_the_unrelaxed_fragments_kJ_per_mol": 363, "their_relaxation_afterwards_kJ_per_mol": {"the rest": -2, "the ligand": -6}}, "ceilings_on_the_rate": {"method": "A rough ceiling, as no path was searched: the equilibrium constant, times the rate at which the two products would rejoin if every collision of hard spheres 5 Å across did so, and at most kT/h. A barrier to rejoining, a change of spin or the need to line up makes the real rate lower, perhaps by powers of ten. It's the forward rate alone, in the high-pressure limit, so a small molecule at a reactor's pressure can be far slower, and a surface far faster. The rates aren't checked against measurements, and an error of 10 kJ/mol changes one 8-fold at 300 °C. The methods share their entropies, whose error can be tenfold too, and isn't in the spread.", "200 °C": {"log10_of_the_rate_per_s": {"ωB97M-V": -20.1, "PBE0-D3(BJ)": -18.4, "r²SCAN-D4": -18.1, "ωB97M(2)": -21.7, "CCSD(T)": -22.4}, "spread_across_methods_in_powers_of_ten": 4.2, "in_ωB97M-V": {"set_by": "the products' parting", "ΔH_kJ_per_mol": 359, "log10_of_the_prefactor_of_exp(−ΔH/RT)_per_s": 19.5}}, "300 °C": {"log10_of_the_rate_per_s": {"ωB97M-V": -13.2, "PBE0-D3(BJ)": -11.8, "r²SCAN-D4": -11.5, "ωB97M(2)": -14.4, "CCSD(T)": -15.0}, "spread_across_methods_in_powers_of_ten": 3.5, "in_ωB97M-V": {"set_by": "the products' parting", "ΔH_kJ_per_mol": 358, "log10_of_the_prefactor_of_exp(−ΔH/RT)_per_s": 19.5}}, "400 °C": {"log10_of_the_rate_per_s": {"ωB97M-V": -8.3, "PBE0-D3(BJ)": -7.1, "r²SCAN-D4": -6.8, "ωB97M(2)": -9.4, "CCSD(T)": -9.8}, "spread_across_methods_in_powers_of_ten": 3.0, "in_ωB97M-V": {"set_by": "the products' parting", "ΔH_kJ_per_mol": 357, "log10_of_the_prefactor_of_exp(−ΔH/RT)_per_s": 19.4}}}, "species": [{"species": "GaCl2(OtBu)", "name": "(tert-butoxo)dichlorogallium", "formula": "C4H9Cl2GaO", "spin": "singlet", "starts_relaxed": {"by the learned potential": 32, "by DFT, until clearly higher": 1}, "in_PBE0-D3(BJ)": {"bonds_to_the_centre": [{"ligand": "Cl", "count": 1, "distances_Å": {"Ga–Cl": 2.107}, "bond_order": 1.01, "relaxed_force_constant_N_per_m": 265, "ligand's_intrinsic_charge_e": -0.29}, {"ligand": "Cl", "count": 1, "distances_Å": {"Ga–Cl": 2.12}, "bond_order": 0.95, "relaxed_force_constant_N_per_m": 248, "ligand's_intrinsic_charge_e": -0.31}, {"ligand": "OtBu", "count": 1, "distances_Å": {"Ga–O": 1.748}, "bond_order": 0.9, "relaxed_force_constant_N_per_m": 405, "ligand's_intrinsic_charge_e": -0.36}], "angles_degrees": {"Cl–Ga–Cl": [118], "Cl–Ga–O": [116, 126]}, "centre's_charge_e": {"intrinsic": 0.96, "Bader": 1.71}, "dipole_moment_D": 2.4, "highest_filled_level_eV": -8.42, "orbital_gap_eV": 6.89, "zero_point_energy_kJ_per_mol": 337.3, "entropy_at_298_K_J_per_mol_K": 438, "strongest_harmonic_infrared_bands_[cm⁻¹,km/mol]": [[452, 95], [998, 179], [1214, 137], [1393, 46], [3140, 65]], "atoms_Å": "Ga 0.000 0.000 0.000; Cl -1.226 1.706 0.159; Cl 1.784 0.165 -1.134; C 0.217 -3.278 -0.538; C 0.089 -2.713 0.869; C 1.452 -2.572 1.527; C -0.824 -3.587 1.713; O -0.562 -1.436 0.823; H 0.646 -4.281 -0.514; H -0.765 -3.336 -1.010; H 0.868 -2.653 -1.153; H 1.346 -2.129 2.519; H 2.113 -1.942 0.927; H 1.932 -3.546 1.637; H -0.939 -3.159 2.710; H -1.810 -3.657 1.253; H -0.411 -4.593 1.810"}}, {"species": "GaCl2", "name": "gallium dichloride", "formula": "Cl2Ga", "spin": "doublet", "⟨S²⟩_in_ωB97M-V": 0.754, "starts_relaxed": {"by the learned potential": 8, "by DFT, until clearly higher": 3}, "in_PBE0-D3(BJ)": {"bonds_to_the_centre": [{"ligand": "Cl", "count": 2, "distances_Å": {"Ga–Cl": 2.154}, "bond_order": 1.04, "relaxed_force_constant_N_per_m": 208, "ligand's_intrinsic_charge_e": -0.29}], "angles_degrees": {"Cl–Ga–Cl": [119]}, "centre's_charge_e": {"intrinsic": 0.58, "Bader": 1.1}, "centre's_intrinsic_spin_population": 0.69, "dipole_moment_D": 1.74, "highest_filled_level_eV": -7.15, "orbital_gap_eV": 2.98, "zero_point_energy_kJ_per_mol": 5.3, "entropy_at_298_K_J_per_mol_K": 302, "strongest_harmonic_infrared_bands_[cm⁻¹,km/mol]": [[113, 4], [363, 22], [412, 102]], "atoms_Å": "Ga 0.000 0.000 0.000; Cl -2.016 -0.518 0.554; Cl 1.107 -1.304 -1.309"}}, {"species": "OtBu", "name": "tert-butoxyl radical", "formula": "C4H9O", "smiles": "CC(C)(C)[O]", "spin": "doublet", "⟨S²⟩_in_ωB97M-V": 0.754}], "run_times": ["search over shapes, conformers and spins, with the learned potential OrbMol-v2, 3 runs (3 to 17 atoms): 12 to 85 s each on 4 vCPUs (AMD EPYC, Intel Xeon).", "PBE0-D3(BJ) relaxations and vibrations, in the DFT code (17 atoms): 157 s on 8 vCPUs (AMD EPYC).", "single points in four functionals, with PBE0's charges and bond orders, in the DFT code (17 atoms): 133 s on 8 vCPUs (AMD EPYC).", "PBE0-D3(BJ) relaxations and vibrations, in the DFT code, 2 runs (3 to 14 atoms): 50 to 71 s each on 4 vCPUs (AMD EPYC).", "single points in four functionals, with PBE0's charges and bond orders, in the DFT code, 2 runs (3 to 14 atoms): 21 to 85 s each on 4 vCPUs (AMD EPYC).", "CCSD(T) in a triple-zeta basis, and MP2 in a quadruple-zeta one, in the DFT code, 2 runs (14 to 17 atoms): 158 to 439 s each on 16 vCPUs (AMD EPYC).", "CCSD(T) in a triple-zeta basis, and MP2 in a quadruple-zeta one, in the DFT code (3 atoms): 15 s on 4 vCPUs (AMD EPYC).", "PBE0-D3(BJ) single points of the two unrelaxed fragments, in the DFT code (14 atoms): 11 s on 4 vCPUs (AMD EPYC)."]}